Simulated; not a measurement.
{"formula": "Sr2MgAu4Ge3", "space_group": "P-4m2", "property": "plasma frequency and Fermi velocity", "method": {"name": "r²SCAN", "program": "The DFT code and BoltzTraP2 26.3.1", "known_error": "In our tests on 28 metals, its plasma frequencies missed the measured ones by 13% in the median and were mostly too high, most of all in the magnets Fe and FeSn, at 1.7 and 2.6 times the measured."}, "notes": ["BoltzTraP2 interpolated the bands from 594 irreducible k-points. The sums over the Fermi surface are at 300 K, without spin–orbit coupling. The plasma frequency is Drude's, unscreened. All electrons are taken to have one mean free path λ, which isn't calculated. Correlations that make electrons heavier are left out."], "values": {"plasma_frequency_eV": 4.65, "rms_fermi_velocity_1e5_m_per_s": 6.62, "resistivity_times_mean_free_path_1e-16_ohm_m2": 16.3, "lowest_plasma_frequency_eV": 4.48, "highest_plasma_frequency_eV": 4.73, "resistivity_times_mean_free_path_along_best_axis_1e-16_ohm_m2": 15.1, "resistivity_times_mean_free_path_along_worst_axis_1e-16_ohm_m2": 19.4}, "structure": {"cell": {"a": 4.456, "c": 10.938}, "sites": [["Sr", "2g", 0, 0.5, 0.2615], ["Mg", "1a", 0, 0, 0], ["Au", "1c", 0.5, 0.5, 0.5], ["Au", "1d", 0, 0, 0.5], ["Au", "2g", 0, 0.5, 0.8637], ["Ge", "1b", 0.5, 0.5, 0], ["Ge", "2g", 0, 0.5, 0.6307]], "relaxed_in": "r²SCAN", "starting_structure": "a calculated one from the Alexandria database"}, "ground_state": {"method": "r²SCAN", "program": "dft", "energy_above_hull_meV_per_atom": 26, "magnetic_order": "none"}, "notes_on_the_results": {"notes": ["The plasma frequency is 4.73 eV in the ab plane and 4.48 along c, with a root mean square of 4.65. On their own k-mesh, these sums have 0.41 states per eV and atom at the Fermi level.", "The resistivity times λ is 15.1 × 10⁻¹⁶ Ω m² in the ab plane and 19.4 along c, with a harmonic mean of 16.3."]}, "run_times": {"this_property": ["r²SCAN single point with band energies (10 atoms, 196 k-points, bands at 50 k-points): 32 s on 4 vCPUs (AMD EPYC).", "r²SCAN single point with band energies, 6 runs (10 atoms, 196 k-points): from 14 s (bands at 105 k-points) to 39 s (bands at 320 k-points) on 16 vCPUs (AMD EPYC), summing to 2.8 min.", "BoltzTraP2, band interpolation and Boltzmann transport, 4 runs (10 atoms, 6 bands): from 6 s (50 irreducible k-points) to 10 s (594 irreducible k-points) on 4 vCPUs (AMD EPYC), summing to 28 s.", "Together these used 48 vCPU-minutes."]}}